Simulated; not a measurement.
{"formula": "RbCeAuTe3", "space_group": "Cmcm", "property": "Mössbauer parameters", "of": {"nucleus": "197Au"}, "method": {"name": "r²SCAN+rVV10", "program": "dft", "known_error": "Those of linear gold(I) were 11 to 38% too small, and those of square-planar gold(III) up to 1.9 mm/s off, most of all where the measured one is near zero."}, "notes": ["Spin–orbit coupling is left out, which can move the gradients at and beside Ce, Au and Te. In our tests it moved some heavy elements' by next to nothing, and Bi's in Bi₂Se₃ by over half.", "The remaining notes are on the crystal's structure and ground state.", "r²SCAN leaves the 4f electron of trivalent Ce at the Fermi level, which can make an insulator a metal. A partly filled 4f shell has several states in r²SCAN, and a calculation can end in one that is up to 0.1 eV per atom above the lowest.", "Without spin–orbit coupling, a narrow gap in r²SCAN+rVV10 of a compound of Sb, Te, Hg or Tl can be too wide as well as too narrow.", "With spin–orbit coupling a gap in r²SCAN+rVV10 is usually too narrow, so it needn't be nearer the real one than the gap without."], "caution": "The crystal's structure or ground state is in some doubt; see the notes after the results.", "values": {"sites": {"Au": {"isomer_shift_mm_per_s": null, "quadrupole_splitting_mm_per_s": -0.57, "Vzz_1e21_V_per_m2": -5.4, "asymmetry": 0.07, "Vzz_axis": "along c"}}}, "structure": {"cell": {"a": 4.425, "b": 15.911, "c": 11.432}, "sites": [["Rb", "4c", 0, 0.2477, 0.25], ["Ce", "4a", 0, 0, 0], ["Au", "4c", 0, 0.5372, 0.25], ["Te", "4c", 0, 0.9294, 0.25], ["Te", "8f", 0, 0.3681, 0.5499]], "relaxed_in": "r²SCAN+rVV10", "starting_structure": "a guess, made by putting other elements into another crystal's structure, and relaxing or resizing it with learned potentials"}, "ground_state": {"method": "r²SCAN+rVV10", "program": "dft", "energy_above_hull_meV_per_atom": 11, "magnetic_order": "none"}, "notes_on_the_results": {"notes": ["The parameters are for atoms at rest. Velocities are for the γ ray of 77.3 keV. The splitting has the sign of eQVzz, for the ground level's tabulated quadrupole moment Q of +547 mb (Stone, IAEA, INDC(NDS)-0833, 2021).", "At Au the isomer shift comes out as −0.17 mm/s.", "By Löwdin's projections in the DFT code, Au's d orbitals hold 9.73 electrons, and dxy + dx²−y² − (dxz + dyz)/2 − dz² is +0.04, with z along the axis of Vzz. These counts move charge from anions to cations, so they compare only between sites with like neighbours, and to about 0.03 electron. A positive imbalance makes Vzz more positive, but uneven p orbitals, which aren't counted, often outweigh it.", "The isomer shift is against a source in Pt, from the density at the nucleus by a straight line that is fitted to the measured shifts of 12 sites. It misses those by nearly a fifth of their range, so the shift isn't given as a value.", "The remaining notes are on the crystal's structure and ground state.", "Its Ce comes out tetravalent, with no moment, which is doubtful in a compound without N, O, F or Cl: in our tests Ce was trivalent in all 30 such compounds that had a gap and a measured structure, though most of their formulas ask for that. So the real crystal, if it exists, may have moments on Ce, and then a narrower gap or none, whatever the method's usual error."]}, "run_times": {"this_property": ["r²SCAN+rVV10 single point with electric field gradients (12 atoms, 120 k-points): 38 s on 4 vCPUs (Intel Xeon).", "r²SCAN+rVV10 single point (12 atoms, 120 k-points): 2.5 min on 4 vCPUs (Intel Xeon).", "Together these used 13 vCPU-minutes."]}}